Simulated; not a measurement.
{"fragment": "Ti(CH3)Cl3", "formula": "TiCH3Cl3", "covered_by": "C*, 15 in the cell, or 10.7 a nm²", "face": "Al₃Ti(110)", "about": "Part of a network of reactions for the thermal atomic layer deposition of Al3Ti on itself. The slab was cut from the crystal at rev-vdW-DF2's lattice (a = 3.833, c = 8.610 Å), and is 8.1 Å thick, with its lowest 57% of atoms held and Al outermost. In rev-vdW-DF2 it had the lowest surface energy of 23 endings of 9 low-index faces that aren't polar, each in its smallest cell, at chemical potentials midway between those of the film's equilibria with its two neighbouring solids. In rev-vdW-DF2's tests of this slab with Cl, CO and an adatom, a finer k-mesh than the energies' moved an energy of adsorption by up to 0.03 eV (1.9%), a wider cell (where the site was the same) by 0.007 eV (0.5%), and more held layers by 0.07 eV (4.5%), where the percentages are of those energies' mean size.", "method": "Plane-wave PAW DFT in our DFT code. rev-vdW-DF2 made the structures and vibrations, from starts that learned potentials proposed, and r²SCAN+rVV10, optB88-vdW and RPBE are single points on those structures. optB88-vdW is close kin to rev-vdW-DF2, so their agreement shows little. RPBE has no dispersion, so it binds large fragments too weakly, to the slab and to each other. A star marks what is adsorbed. Energies are electronic, with no zero-point energy unless they say so. PET-MAD ran with D3 dispersion. The slab is Al66Ti18, with its lowest 48 atoms held, in a cell of 1.40 nm² by 25 Å, with a dipole correction. Its k-mesh is 2×2 shifted for structures and 3×3 shifted for energies, which are extrapolated from a Gaussian smearing of 0.2 eV. Each energy had a search for lower electronic states. rev-vdW-DF2's also tested for a magnet, and the other methods have spin only where it found one. In a bond or a structure the slab's atoms are marked (s) and the layer's (l), and z is from the slab's highest atom under the layer alone. Atoms count as bonded within 1.22 times the sum of their covalent radii plus 0.1 Å, and hollows of different stacking aren't told apart. Wavenumbers are with the slab held still, so by the reduced mass the stretch of a bond to one of its atoms is too low, by up to about half where that atom is much the lighter. The layer is held still too, so the stretch of a heavy atom's bond to one of its light atoms can be several times too low. The layer's copies are spectators, and whatever the equation names is added to them. Every structure has that same count, which stay whole on the slab but are arranged anew, and its energy is taken against the layer alone, as its own search arranged it, which needn't be the lowest way. What is added can squeeze the spectators into the rest of a small cell, which can cost more than on a wide face at this coverage. Only a metal atom that is added, bare or in a complex, may bond to spectators, and not if one of its ligands is their like. Any other bond to one counts as another species, and so as another step. Whether such a layer would form, or last at a process's temperature, isn't tested here.", "the_layer_alone_in_rev-vdW-DF2": {"copies_by_their_bonds": {"C to 4 Al and 1 Ti": 6, "C to 3 Al and 1 Ti": 4, "C to 4 Al and 2 Ti": 3, "C to 5 Al and 1 Ti": 2}, "copies_under_a_slab_atom": 9, "it_rebuilds_the_face": "It moves atoms of the slab by up to about 1.7 Å."}, "known_errors": ["Against 9 binding energies of H, O and small molecules on Ru, Rh and Ir, derived from measurements, the mean absolute error was 0.33 eV (29% of the mean size) in rev-vdW-DF2, 0.49 (43%) in r²SCAN+rVV10, 0.33 (29%) in optB88-vdW and 0.29 (25%) in RPBE. In rev-vdW-DF2, all of them were too strong. RPBE's error is mostly that of NH₃ and two alkanes, which it binds too weakly or not at all. In rev-vdW-DF2, 7 differences between them of over 0.2 eV (0.61 on average) were 25% off, and 100% had the right sign. So rev-vdW-DF2 missed our pass mark (0.2 eV and 25%, with differences under 50% off and 85% right in sign). Trends between faces are barely tested. No measured case had a halogen, a precursor or a large ligand, or was on Mo or a compound.", "In all 26 whole reactions that were checked against tabulated enthalpies (of metal halides, carbonyls and RuO₄), all four methods put the way from the gaseous precursor to the film too far uphill, by a mean 1.6 to 1.9 eV a molecule (47% to 57% of the mean size). Their spread doesn't show this error, and how it's shared among the steps is unknown.", "That check is of clean faces. Among spectators only two values were checked, water's binding among O on Ru and CO's barrier to burning among O on Rh (with 0.44 of a layer, against the measured 0.5), and the mean absolute error was 0.18 eV (20% of the mean size) in rev-vdW-DF2, 0.33 (37%) in r²SCAN+rVV10, 0.18 (21%) in optB88-vdW and 0.27 (30%) in RPBE. These are too few for a pass.", "A lower arrangement may exist. A fragment that is no step's reactant has seldom had such a start.", "Of 161 random states and tops on covered faces, a search twice as long from another seed found one lower by over 0.1 eV for 29 (18%), by 1.12 eV at most, and only a higher one for 25. It found one for 1 of the 2 that had none.", "In 14 random cases with no spin in the narrower cells, VASP's r²SCAN+rVV10 gave the saddles' heights over their two ends within 0.008 eV of this program's on average (1.0% of their mean size), and 0.04 eV at worst."], "search": "The learned potential PET-MAD relaxed 112 starts, and then 80 changes to the lowest. The starts brought the free molecule down onto the layer or into a hole in it, or took its poses from the clean face, so a lower form may lie behind a barrier. One more had DFT's state on the clean face, held while the spectators settled. Some were set aside, as two spectators came within bonding distance (28 starts); it broke up (20 starts). Another learned potential relaxed the lowest again. DFT relaxed 6 of the proposed structures.", "reaction": "Ti(CH3)Cl3(g) → Ti(CH3)Cl3*", "its_energy_eV": {"covered": {"rev-vdW-DF2": -3.94, "r²SCAN+rVV10": -4.37, "optB88-vdW": -3.99, "RPBE": -2.49, "range": "1.88 eV, 51% of their mean size (0.43 eV without RPBE)", "signs": "agree"}, "clean": {"rev-vdW-DF2": -2.25, "r²SCAN+rVV10": -2.34, "optB88-vdW": -2.25, "RPBE": -0.92}}, "rise_from_the_clean_face_eV": {"rev-vdW-DF2": -1.7, "r²SCAN+rVV10": -2.03, "optB88-vdW": -1.74, "RPBE": -1.58, "range": "0.45 eV, 26% of their mean size (0.33 eV without RPBE)", "signs": "agree"}, "in_rev-vdW-DF2": {"bonded": "Ti to 2 Al; C to 1 Al; Cl to 1 Al (×3); Ti to a spectator's C", "bonded_on_the_clean_face": "Ti to 4 Al and 1 Ti; C to 1 Al; Cl to 1 Al (×3)", "bonds_to_the_slab_Å": {"Ti1–Al(s)": [2.76, 2.87], "C2–Al(s)": [2.1], "Cl6–Al(s)": [2.3], "Cl7–Al(s)": [2.33], "Cl8–Al(s)": [2.46]}, "own_bonds_Å": {"Ti1–C2": 2.37, "C2–H3": 1.1, "C2–H4": 1.11, "C2–H5": 1.1, "Ti1–Cl6": 2.5, "Ti1–Cl7": 2.46, "Ti1–Cl8": 2.4}, "bader_charge_e": "not given, as its basins were doubtful", "work_function_eV": {"the_layer_alone": 4.09, "with_it": 4.09}, "moment_of_the_cell_μB": 0.61, "to_the_nearest_spectators_Å": ["Ti1–C(l) 1.90", "C2–C(l) 3.33", "Cl6–C(l) 3.42"], "structure_Å": "Ti1 0.00 0.00 1.33; C2 1.34 -1.88 1.83; H3 1.12 -2.95 2.02; H4 0.91 -1.39 2.73; H5 2.43 -1.75 1.93; Cl6 -1.50 1.94 1.81; Cl7 1.81 1.59 1.83; Cl8 -1.78 -1.58 1.67; Al(s) 1.07 -2.00 -0.25; Al(s) 1.27 1.88 -0.43; Al(s) -1.56 2.69 -0.36; Al(s) -1.99 -2.45 -0.63; C(l) 0.38 0.02 -0.53; C(l) 2.67 -3.74 -0.60; C(l) -2.65 1.33 -1.36"}, "doubts": ["Some of these results are doubtful; see the notes after them."], "notes_on_the_results": {"doubts": ["Ti(CH3)Cl3*, with the layer, moves an atom of the slab by about 1.56 Å, so it doesn't simply lie on the face as that was cut.", "In rev-vdW-DF2 1 of 6 starts of Ti(CH3)Cl3* didn't stay as they were. The lowest of those became TiCl2* + CH3* + Cl*, 1.94 eV above the given state, which may be short-lived.", "On PET-MAD 28 of 112 starts of Ti(CH3)Cl3* broke up, so it may split where it reaches the slab, as most of those starts put it in a ready hole in the layer. Its state is only the lowest that stayed whole."]}, "run_times": ["a search for a fragment's layers with the learned potential PET-MAD (108 atoms): 3,898 s on 16 vCPUs (AMD EPYC).", "anneals by molecular dynamics, and relaxations with a learned potential, and not DFT (99 atoms): 114 s on one shared H100.", "relaxations with a learned potential, and not DFT, 2 runs (99 to 107 atoms): 1 to 2 s each on one shared H100.", "rev-vdW-DF2 relaxation of a slab in our DFT code, 11 runs (99 to 107 atoms): 74 to 1,326 s each on 16 vCPUs (AMD EPYC, Intel Xeon).", "rev-vdW-DF2 single point on a slab in our DFT code, with a search for lower electronic states, 7 runs (99 atoms): 22 to 487 s each on 16 vCPUs (AMD EPYC, Intel Xeon).", "a search for a fragment's poses with the learned potential PET-MAD (92 atoms): 869 s on 16 vCPUs (Intel Xeon).", "a search for a fragment's poses among spectators with the learned potential PET-MAD (107 atoms): 1,965 s on 16 vCPUs (AMD EPYC).", "a search for spectators' places around a held fragment with the learned potential PET-MAD (107 atoms): 372 s on 16 vCPUs (AMD EPYC).", "r²SCAN+rVV10 single point on a slab in our DFT code, with a search for lower electronic states, 3 runs (99 atoms): 130 to 268 s each on 16 vCPUs (AMD EPYC, Intel Xeon).", "optB88-vdW single point on a slab in our DFT code, with a search for lower electronic states, 3 runs (99 atoms): 38 to 67 s each on 16 vCPUs (AMD EPYC).", "RPBE single point on a slab in our DFT code, with a search for lower electronic states, 3 runs (99 atoms): 52 to 88 s each on 16 vCPUs (AMD EPYC, Intel Xeon).", "rev-vdW-DF2 single point on a slab in our DFT code, with a search for lower electronic states, 3 runs (107 atoms): 117 to 377 s each on 32 vCPUs (AMD EPYC, Intel Xeon).", "rev-vdW-DF2 force constants of an adsorbate by finite differences in our DFT code, 2 runs (107 atoms): 522 to 1,986 s each on 16 vCPUs (AMD EPYC, Intel Xeon).", "r²SCAN+rVV10 single point on a slab in our DFT code, with a search for lower electronic states, 2 runs (107 atoms): 341 to 600 s each on 32 vCPUs (AMD EPYC).", "optB88-vdW single point on a slab in our DFT code, with a search for lower electronic states, 2 runs (107 atoms): 125 to 135 s each on 32 vCPUs (AMD EPYC).", "RPBE single point on a slab in our DFT code, with a search for lower electronic states, 2 runs (107 atoms): 104 to 139 s each on 32 vCPUs (AMD EPYC).", "rev-vdW-DF2 relaxation with a molecule's height held in our DFT code, with the learned potential PET-MAD choosing the steps, 2 runs (107 atoms): 364 to 394 s each on 16 vCPUs (Intel Xeon)."]}